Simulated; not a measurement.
{"formula": "MgCdSi2P4", "space_group": "I-4", "property": "point defect", "of": {"defect": "Cd on Mg's site"}, "method": {"name": "DD-RSH-CAM supercell at one k-point, with the atoms held where r²SCAN left them after a search in PBEsol, and corrected for its size", "program": "VASP 6.6.1, with our DFT code for the band gap and the permittivities, and pydefect 0.10.1 for the correction", "known_error": "This sort of defect wasn't checked systematically, but donors' levels deeper than 0.1 eV were 0.4 eV from measured ones on average, and anion vacancies' 0.2 eV."}, "notes": ["Charges from +2 to −2 were calculated, in a supercell of 48 atoms whose images lie 10.4 Å apart. There, at one mean-value k-point, away from Γ, VASP relaxed 13 defect structures with PBEsol, and then, with r²SCAN, the best at each charge that the defect held. A relaxation stops, often at its first step in the second functional, once it is predicted to gain under 4 meV more in the first or 8 meV in the second, and that gain is counted. One that runs out of steps may have up to 50 meV left. The size correction (after Kumagai and Oba) uses a static permittivity of 10.9 to 11.1 by axis.", "An electron that might trap itself beside it wasn't sought. Only the nearest neighbours are listed, so longer bonds may be left out.", "The remaining notes are on the crystal's structure and ground state.", "The gap in r²SCAN is typically 20 to 30% too narrow, by our tests."], "structure": {"cell": {"a": 5.702, "c": 10.355}, "sites": [["Mg", "2a", 0, 0, 0], ["Cd", "2c", 0, 0.5, 0.25], ["Si", "2b", 0, 0, 0.5], ["Si", "2d", 0, 0.5, 0.75], ["P", "8g", 0.2056, 0.253, 0.6231]], "relaxed_in": "r²SCAN", "starting_structure": "a calculated one from the Open Quantum Materials Database"}, "values": {"host_band_gap_eV": 2.21, "stable_charges": [0], "transition_levels": []}, "ground_state": {"method": "r²SCAN", "program": "our DFT code", "energy_above_hull_meV_per_atom": 0, "magnetic_order": "none"}, "notes_on_the_results": {"notes": ["VASP then ran DD-RSH-CAM on two of the defect's structures and on the perfect cell, with the atoms held. Those are the states that were stable in r²SCAN or might become so, and the hybrid hasn't tested any other charge. The valence-band top is the perfect cell's highest level, moved by r²SCAN's step from its k-point to the true top, and the gap of 2.2 eV is DD-RSH-CAM's by our DFT code. DD-RSH-CAM's share of exact exchange falls from 100% at short range to 12% at long range, which is the inverse of the crystal's electronic permittivity, and is half way between at 0.4 Å.", "The defect is neutral at every Fermi level, with no level found in the gap. No positive state was found to be stable in the gap (though the crossing (+1/0) lies only 0.01 eV inside the valence band). No negative state was found to be stable in the gap.", "Counting from the valence-band top, the study from r²SCAN's energies, in HSE06's gap of 2.1 eV, has no level in the gap.", "At a charge of 0, it has 4 P at 2.57 Å, where Mg had 4 P at 2.54 Å."]}, "run_times": {"this_property": ["Our DFT code, r²SCAN DFPT permittivity and Born charges with their ground state (8 atoms, 5×5×5 k-mesh, further k-points of its own for the field's response): 16 s on 16 vCPUs (AMD EPYC).", "Our DFT code, RPA@r²SCAN dielectric matrix at one q-point with its ground state (8 atoms, 4 k-points, 702 empty bands, 150 eV screening cutoff): 11 s on 16 vCPUs (AMD EPYC).", "Our DFT code, DD-RSH-CAM single point (8 atoms, 4×4×4 k-mesh): 31 s on 16 vCPUs (AMD EPYC).", "Our DFT code, DD-RSH-CAM's screened stand-in single point with band energies (8 atoms, 4×4×4 k-mesh, bands at 2 k-points): 39 s on 16 vCPUs (AMD EPYC).", "Our DFT code, r²SCAN single point (8 atoms, 4×4×4 k-mesh): 4 s on 4 vCPUs (AMD EPYC 9R05).", "Our DFT code, HSE06 single point with band energies (8 atoms, 4×4×4 k-mesh, bands at 2 k-points): 31 s on 16 vCPUs (AMD EPYC).", "Our DFT code, r²SCAN single point with band energies (8 atoms, 5×5×5 k-mesh, bands at 4 k-points): 8 s on 4 vCPUs (Intel Xeon 6975P-C).", "Our DFT code, r²SCAN DFPT Γ-point phonons, permittivity and Born charges with their ground state (8 atoms, 5×5×5 k-mesh, further k-points of its own for the field's response): 2.2 min on 4 vCPUs (Intel Xeon Platinum 8488C).", "pydefect, finite-size charge corrections, 15 runs: 2 to 4 s each on 4 vCPUs, summing to 35 s.", "Its runs, timed or not, include those on the perfect crystal, and the semilocal search for the defect's structures."]}}